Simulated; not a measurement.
{"formula": "C9H19B10N", "space_group": "P-1", "property": "effective masses", "method": {"name": "r²SCAN+rVV10 without spin–orbit coupling or phonons, as the bare bands' conductivity masses, averaged over each edge's carriers at 300 K", "program": "The DFT code and BoltzTraP2 26.3.1"}, "notes": ["A carrier's mass is the harmonic mean over directions.", "The distance to the next band is the least at one k-point, among the states within 0.1 eV of the edge.", "A density-of-states mass gives the effective density of states at 300 K, and can lie under the conductivity mass where a band isn't parabolic.", "Coordinates of k are in the reciprocal axes of the conventional cell.", "The remaining notes are on the crystal's structure and ground state.", "In a crystal of molecules, the gap in r²SCAN+rVV10 was typically 35 to 45% narrower than by G₀W₀ in our tests."], "values": {"electron_mass_mₑ": 10, "electron_masses_by_direction_mₑ": {"at 10° from [1−11]": 7.8, "at 23° from b": 10, "at 19° from [10−1]": 14}, "electron_density_of_states_mass_mₑ": 8.2, "effective_density_of_conduction_states_at_300_K_per_cm3": 5.9e+20, "conduction_bottom_at": "near k = (0.33, 0.17, 0.04)", "distance_to_the_next_conduction_band_eV": 0.0, "hole_mass_mₑ": 11, "hole_masses_by_direction_mₑ": {"at 6° from [101]": 5.7, "at 5° from the normal to the ac plane": 13, "at 25° from the normal to the bc plane": 34}, "hole_density_of_states_mass_mₑ": 6.8, "effective_density_of_valence_states_at_300_K_per_cm3": 4.4e+20, "valence_top_at": "zone-boundary point k = (0, 0.5, 0)", "distance_to_the_next_valence_band_eV": 0.01}, "structure": {"cell": {"a": 7.218, "b": 7.684, "c": 12.451, "alpha": 81.73, "beta": 78.64, "gamma": 87.36}, "sites": [["C", "2i", 0.0368, 0.2618, 0.4219], ["C", "2i", 0.0418, 0.4994, 0.2722], ["C", "2i", 0.1293, 0.4342, 0.6736], ["C", "2i", 0.1316, 0.6713, 0.5232], ["C", "2i", 0.1233, 0.3476, 0.3196], ["C", "2i", 0.2147, 0.5211, 0.5707], ["C", "2i", 0.2204, 0.2701, 0.7218], ["C", "2i", 0.3026, 0.4439, 0.8887], ["C", "2i", 0.3148, 0.2724, 0.8378], ["H", "2i", 0.001, 0.0609, 0.6829], ["H", "2i", 0.0309, 0.7836, 0.106], ["H", "2i", 0.1012, 0.144, 0.459], ["H", "2i", 0.0812, 0.8244, 0.8915], ["H", "2i", 0.1114, 0.5642, 0.1924], ["H", "2i", 0.1985, 0.7359, 0.4428], ["H", "2i", 0.0773, 0.3849, 0.0137], ["H", "2i", 0.2321, 0.5439, 0.8383], ["H", "2i", 0.2554, 0.2965, 0.2765], ["H", "2i", 0.2639, 0.0688, 0.0135], ["H", "2i", 0.2799, 0.3488, 0.0517], ["H", "2i", 0.3094, 0.982, 0.342], ["H", "2i", 0.3455, 0.4696, 0.5268], ["H", "2i", 0.3462, 0.7964, 0.6694], ["H", "2i", 0.3671, 0.8093, 0.1272], ["H", "2i", 0.3729, 0.1742, 0.5415], ["H", "2i", 0.4473, 0.487, 0.8807], ["H", "2i", 0.4606, 0.5947, 0.3269], ["H", "2i", 0.4913, 0.1975, 0.1221], ["B", "2i", 0.1118, 0.1603, 0.8465], ["B", "2i", 0.1368, 0.0668, 0.722], ["B", "2i", 0.1839, 0.9382, 0.8438], ["B", "2i", 0.293, 0.0728, 0.9165], ["B", "2i", 0.3375, 0.9228, 0.715], ["B", "2i", 0.3564, 0.1363, 0.6385], ["B", "2i", 0.4331, 0.9269, 0.8352], ["B", "2i", 0.4614, 0.2724, 0.7125], ["B", "2i", 0.4609, 0.9486, 0.2918], ["B", "2i", 0.4885, 0.8576, 0.1669], ["N", "2i", 0.209, 0.4339, 1.0033]], "relaxed_in": "r²SCAN+rVV10", "starting_structure": "a measured one from the Crystallography Open Database"}, "ground_state": {"method": "r²SCAN+rVV10", "program": "dft", "energy_above_hull_meV_per_atom": 174, "magnetic_order": "none"}, "notes_on_the_results": {"notes": ["The remaining notes are on the crystal's structure and ground state.", "Its volume ends 5% smaller than in the measured structure from which it began. The calculation leaves out thermal and zero-point expansion."], "on_the_method": {"known_error": "We have no test on crystals of molecules or on bands as narrow as its electrons' and holes', whose masses depend strongly on the functional, and whose real carriers often hop as small polarons."}}, "run_times": {"this_property": ["r²SCAN+rVV10 single point with band energies, 6 runs (78 atoms, 18 k-points): from 14 s (bands at 46 k-points) to 2.1 min (bands at 320 k-points) on 16 vCPUs, summing to 4.9 min.", "BoltzTraP2, band interpolation and Boltzmann transport (78 atoms, 9 bands, 454 irreducible k-points): 5 s on 4 vCPUs (AMD EPYC).", "Together these used 79 vCPU-minutes."]}}